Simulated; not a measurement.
{"title": "On SrF₂(111), one Sr atom takes 1 acac in exchange for the surface's halide", "sort": "ligand exchange", "process": "A model of a step in thermal atomic layer etching. Materials and reagents are varied systematically, so this pair needn't be a known or workable etch.", "surface": "SrF₂(111). The reacting atom is one of the top Sr atoms, chosen for its low coordination. It starts with 7 F as neighbours, of which no F is terminal.", "notation": "Each energy is that of its equation's right side less the left, so it's negative where energy is released. What isn't in square brackets is a gas. acac is acetylacetonate.", "series": [{"series": "On fluorides and fluorinated surfaces, a metal atom takes 1 acac in exchange for the surface's halide", "what_changes": "the surface", "here": "SrF₂(111)"}, {"series": "On the (111) face of a fluorite difluoride, a metal atom takes 1 acac in exchange for the surface's halide", "what_changes": "the compound", "here": "SrF₂"}, {"series": "On SrF₂(111), one Sr atom takes 1 of an anionic ligand in exchange for the surface's halide", "what_changes": "the ligand", "here": "acac"}, {"series": "On SrF₂(111), one Sr atom takes one acac after another", "what_changes": "their number", "here": 1}], "method": {"slab": "The slab was cut from the crystal, at r²SCAN+rVV10's lattice, as a stoichiometric and nonpolar one whose ending the learned potential PET-MAD chose. Both its sides were relaxed in r²SCAN+rVV10 before its lowest atoms were held. For this record DFT relaxed all but the 18 held atoms of the slab's 81 (Sr₂₇F₅₄), in a periodic cell of 12.23 by 12.23 Å at 60° (1.29 nm²) that is 27.5 Å high.", "dft": "Plane-wave PAW DFT in our DFT code, with a cutoff of 570 eV (around which the plane waves fade out), the Γ point alone, Gaussian smearing of 0.02 eV and a dipole correction. Each gas is one molecule in a box, at the same cutoff. Structures were converged on r²SCAN+rVV10's own forces, to 0.03 eV/Å unless a doubt says otherwise, by our optimiser, in which a learned potential only chooses the next point. Each energy is then a single point with a search for lower electronic states, magnetic ones included. The values in HSE06-D3(BJ), rev-vdW-DF2, RPBE and ωB97M-V are such single points on r²SCAN+rVV10's structures, and not those methods' own minima or saddles. RPBE has no dispersion term, so can put a state that dispersion binds, as it does a large adsorbed molecule, far too high.", "search": "Each changed surface was searched with the potential PET-MAD-S 1.6, learned from r²SCAN without spin, with D3(BJ) added, in 144 to 480 relaxations from random starts, short hot dynamics, ligands placed anew and hops of anions. Only forms in which every ligand is whole and bonded to the reacting atom, and no other metal atom has moved by over 1.6 Å, were counted. Those counts include a deeper search, from new starts and with more moves of anions, for the surface without its Sr atom and 2 F. The vacancy was also searched without the limit on moves, which gained 0.1 eV at most. Molecules' shapes and spins were searched with the learned potential OrbMol-v2. DFT relaxed the lowest one or few of each, and its own lowest is given. A lower form may exist.", "crystal": "The bulk crystal is SrF₂ in the space group Fm-3m, relaxed in r²SCAN+rVV10, with a 6×6×6 mesh of k-points."}, "known_errors": ["This sort missed our check against the temperatures at which chlorosilanes and TiCl₄ begin to etch fluoride powders, which tests only an order. Over 17 cases, the energy of an atom's whole removal from one flat face in r²SCAN+rVV10 put 28 of 38 like pairs (74%) in the measured order, where the mark was 75% and chance gives 50%. Those cases rest on seven slabs, and no other ligand or sort of surface was tested.", "A search with twice the effort and another seed led DFT to a form of one of the changed surfaces over 0.1 eV lower in 11 of 46 repeated cases (by up to 1.33 eV). Those repeats were made without any deeper search. On halides, slabs with 1.5 to 2.1 times the atoms changed 12 cases' energies by 0.076 eV on average (2.1% of their mean size), and by at most 0.22. VASP, on the same structures and where it found the same total moments, changed 26 cases' energies by 0.035 eV on average (1.3% of their mean size), and by at most 0.18. A finer k-mesh changed 24 cases' energies by 0.007 eV on average (0.2% of their mean size), and by at most 0.08.", "With two or more ligands on the atom, one search alone can miss a far lower form. ", "Molecules and crystals passed our check of the changes between like cases, against measured or tabulated enthalpies, which include the vibrations that these energies lack. r²SCAN+rVV10's mean errors, with their shares of the enthalpies' mean size, were 0.17 eV (5%) for 19 sublimations of halides, 0.10 eV (9%) for 13 gaseous dimers and adducts, 0.31 eV (33%) for 9 gas reactions that each exchange two to four F for Cl (half of it from InF₃ alone) and 0.33 eV (35%) for 4 reactions that form gaseous acetylacetonates. In the first two groups its values mostly lie above the enthalpies. On r²SCAN+rVV10's structures the four shares were 4, 8, 50 and 52% in HSE06-D3(BJ); 11, 10, 39 and 46% in rev-vdW-DF2; 43, 42, 41 and 53% in RPBE; 4, 5, 35 and 24% in ωB97M-V.", "Energies are electronic ones, extrapolated to no smearing, with no zero-point, thermal or entropy terms and no spin–orbit coupling. They hold for this slab and coverage, and the slab's size wasn't varied for this case.", "These are differences between minima. No barrier was calculated, nor any decomposition of the ligands, and each gas is the one written molecule, though some would condense or form larger ones."], "values": [{"quantity": "energy to take up the last ligand from its acid", "definition": "[the starting surface] + Hacac → [the surface with 1 acac on its Sr atom and 1 F fewer] + HF", "eV": {"r²SCAN+rVV10": 0.4, "HSE06-D3(BJ)": 0.33, "rev-vdW-DF2": 0.54, "RPBE": 1.19, "ωB97M-V": 0.33}, "agreement": "The 4 methods with dispersion agree on the sign, and span 0.21 eV, or 53% of r²SCAN+rVV10's value. RPBE, without dispersion, has the same sign as r²SCAN+rVV10."}, {"quantity": "energy for the atom to leave with its ligands", "definition": "[the surface with 1 acac on its Sr atom and 1 F fewer] → [the surface without its Sr atom and 2 F] + SrF(acac)", "eV": {"r²SCAN+rVV10": 5.89, "HSE06-D3(BJ)": 5.78, "rev-vdW-DF2": 5.26, "RPBE": 3.5, "ωB97M-V": 5.96}, "agreement": "The 4 methods with dispersion agree on the sign, and span 0.70 eV, or 12% of r²SCAN+rVV10's value. RPBE, without dispersion, has the same sign as r²SCAN+rVV10."}, {"quantity": "energy for the atom to leave as its plain halide", "definition": "[the starting surface] → [the surface without its Sr atom and 2 F] + SrF₂", "eV": {"r²SCAN+rVV10": 6.8, "HSE06-D3(BJ)": 6.65, "rev-vdW-DF2": 6.22, "RPBE": 5.05, "ωB97M-V": 6.88}, "agreement": "The 4 methods with dispersion agree on the sign, and span 0.66 eV, or 10% of r²SCAN+rVV10's value. RPBE, without dispersion, has the same sign as r²SCAN+rVV10."}, {"quantity": "energy of the whole removal from this site", "definition": "[the starting surface] + Hacac → [the surface without its Sr atom and 2 F] + SrF(acac) + HF", "eV": {"r²SCAN+rVV10": 6.29, "HSE06-D3(BJ)": 6.11, "rev-vdW-DF2": 5.8, "RPBE": 4.69, "ωB97M-V": 6.29}, "agreement": "The 4 methods with dispersion agree on the sign, and span 0.49 eV, or 8% of r²SCAN+rVV10's value. RPBE, without dispersion, has the same sign as r²SCAN+rVV10."}, {"quantity": "energy of the whole removal from the bulk crystal", "definition": "[one Sr atom's share of the bulk crystal] + Hacac → SrF(acac) + HF", "eV": {"r²SCAN+rVV10": 4.14, "HSE06-D3(BJ)": 4.04, "rev-vdW-DF2": 3.78, "RPBE": 2.93, "ωB97M-V": 4.05}, "agreement": "The 4 methods with dispersion agree on the sign, and span 0.36 eV, or 9% of r²SCAN+rVV10's value. RPBE, without dispersion, has the same sign as r²SCAN+rVV10."}, {"quantity": "energy to take up the last ligand from another reagent", "definition": "[the starting surface] + Sn(acac)₂ → [the surface with 1 acac on its Sr atom and 1 F fewer] + SnF(acac)", "eV": {"r²SCAN+rVV10": 0.18, "HSE06-D3(BJ)": 0.1, "rev-vdW-DF2": 0.27, "RPBE": 0.63, "ωB97M-V": 0.18}, "agreement": "The 4 methods with dispersion agree on the sign, and span 0.17 eV, or 94% of r²SCAN+rVV10's value. RPBE, without dispersion, has the same sign as r²SCAN+rVV10."}, {"quantity": "energy of the whole removal from this site by that reagent", "definition": "[the starting surface] + Sn(acac)₂ → [the surface without its Sr atom and 2 F] + SrF(acac) + SnF(acac)", "eV": {"r²SCAN+rVV10": 6.06, "HSE06-D3(BJ)": 5.88, "rev-vdW-DF2": 5.54, "RPBE": 4.12, "ωB97M-V": 6.14}, "agreement": "The 4 methods with dispersion agree on the sign, and span 0.60 eV, or 10% of r²SCAN+rVV10's value. RPBE, without dispersion, has the same sign as r²SCAN+rVV10."}], "states": {"about": "All of these are r²SCAN+rVV10's, unless a key names another method. An atom's number is its place in the cell, and a bonded neighbour is any atom within about 1.3 times the sum of the covalent radii. A slab's gap and edges are those of the whole thin slab at its k-points, surface states and underside included, so they aren't the material's own. Where a molecule has no bound empty level, its LUMO is a state of its box. The dipole is the whole cell's, and is positive where its positive end is on top. Numbers differ from state to state. Positions are those of the reacting atom, its ligands and their bonded neighbours, or of the atoms around a vacancy, with the vacuum along +z.", "each": [{"state": "the starting surface", "formula": "Sr₂₇F₅₄", "bonded_neighbours_Å": {"Sr21": "F45 2.47, F70 2.49, F71 2.49, F65 2.49, F43 2.50, F63 2.50, F44 2.50"}, "bonds_that_tie_it_to_the_surface_Å": {"Sr21": [2.47, 2.49, 2.49, 2.49, 2.5, 2.5, 2.5]}, "bader_charges_e": {"Sr21": 1.72}, "gap_eV": {"r²SCAN+rVV10": 7.2, "HSE06-D3(BJ)": 8.32}, "band_edges_from_the_vacuum_eV": {"r²SCAN+rVV10": {"highest_filled": -8.15, "lowest_empty": -0.95}, "HSE06-D3(BJ)": {"highest_filled": -9.22, "lowest_empty": -0.9}}, "dipole_e_Å": 0.0, "positions_Å": "Sr21 10.19 3.53 13.45; F43 10.19 1.17 12.61; F44 12.23 4.70 12.61; F45 10.19 3.53 10.98; F63 8.15 4.70 12.61; F65 12.23 2.35 14.26; F70 10.19 5.88 14.25; F71 8.15 2.35 14.26"}, {"state": "the surface with 1 acac on its Sr atom and 1 F fewer", "formula": "Sr₂₇C₅H₇O₂F₅₃", "other_starts_relaxed_by_dft_lie_higher_by_eV": [0.0, 0.1, 0.1], "bonded_neighbours_Å": {"Sr21": "F70 2.43, F62 2.48, F64 2.51, F43 2.53, F44 2.54, F69 2.54, O87 2.76, O81 2.85"}, "bonds_that_tie_it_to_the_surface_Å": {"Sr21": [2.43, 2.48, 2.51, 2.53, 2.54, 2.54]}, "ligands'_bonds_to_metal_atoms_Å": ["acac: O81–Sr19 2.77, O81–Sr20 3.07, O81–Sr21 2.85, O87–Sr20 2.85, O87–Sr21 2.76, O87–Sr22 2.57"], "rise_from_its_starting_place_Å": 0.09, "bader_charges_e": {"Sr21": 1.73, "O81": -1.26, "O87": -1.3, "sum over the ligands": -0.86}, "gap_eV": {"r²SCAN+rVV10": 3.8, "HSE06-D3(BJ)": 4.67}, "band_edges_from_the_vacuum_eV": {"r²SCAN+rVV10": {"highest_filled": -5.63, "lowest_empty": -1.82}, "HSE06-D3(BJ)": {"highest_filled": -6.11, "lowest_empty": -1.44}}, "dipole_e_Å": 0.27, "positions_Å": "Sr19 6.19 3.55 13.54; Sr20 8.09 7.05 13.50; Sr21 10.11 3.51 13.54; Sr22 12.31 7.08 13.38; F43 10.22 1.17 12.60; F44 10.18 3.52 11.00; F62 8.21 4.77 12.57; F64 12.22 2.36 14.29; F69 12.16 4.73 12.65; F70 8.16 2.19 14.13; O81 8.10 4.55 15.27; C82 8.08 5.21 16.33; C83 6.89 5.06 17.24; C84 9.12 6.11 16.71; C85 10.25 6.38 15.95; C86 11.35 7.21 16.55; O87 10.42 5.98 14.74; H88 6.73 4.00 17.45; H89 6.01 5.42 16.69; H90 6.98 5.60 18.17; H91 9.05 6.57 17.69; H92 11.16 7.47 17.58; H93 11.49 8.14 15.98; H94 12.29 6.65 16.49"}, {"state": "Hacac", "formula": "C₅H₈O₂", "bonded_neighbours_Å": {"H1": "O8 1.03"}, "bader_charges_e": {"H1": 0.65, "O8": -1.2}}, {"state": "HF", "formula": "HF", "bonded_neighbours_Å": {"H1": "F2 0.92"}, "bader_charges_e": {"H1": 0.72, "F2": -0.72}}, {"state": "the surface without its Sr atom and 2 F", "formula": "Sr₂₆F₅₂", "other_starts_relaxed_by_dft_lie_higher_by_eV": [0.28, 0.48], "bonded_neighbours_Å": {"F62": "Sr20 2.35, Sr19 2.44, Sr18 2.46", "F42": "Sr26 2.36, Sr23 2.44, Sr8 2.46", "F43": "Sr21 2.41, Sr24 2.41, Sr9 2.51", "F44": "Sr9 2.38, Sr18 2.38, Sr8 2.38", "F68": "Sr19 2.34, Sr23 2.34", "Sr20": "F62 2.35, F50 2.39, F51 2.41, F69 2.43, F52 2.46, F65 2.49", "Sr26": "F42 2.36, F50 2.38, F53 2.41, F63 2.43, F56 2.46, F65 2.48", "Sr24": "F58 2.36, F61 2.40, F43 2.41, F67 2.44, F56 2.46, F64 2.47"}, "gap_eV": {"r²SCAN+rVV10": 5.98, "HSE06-D3(BJ)": 7.01}, "dipole_e_Å": 0.24, "positions_Å": "Sr20 8.00 7.05 13.36; Sr24 8.29 14.25 13.37; Sr26 6.03 10.44 13.36; F42 4.12 11.61 12.62; F43 6.28 15.40 12.67; F44 10.20 3.54 10.73; F62 8.04 4.81 12.62; F68 7.66 2.07 14.63"}, {"state": "SrF(acac)", "formula": "SrC₅H₇O₂F", "bonded_neighbours_Å": {"Sr1": "F2 2.12, O3 2.36, O9 2.36"}, "bader_charges_e": {"Sr1": 1.69, "F2": -0.84, "O3": -1.29, "O9": -1.29}, "homo_lumo_gap_eV": {"r²SCAN+rVV10": 3.76, "HSE06-D3(BJ)": 4.55}, "positions_Å": "Sr1 8.34 10.58 7.60; F2 6.23 10.77 7.60; O3 9.69 10.19 9.50; C4 10.50 9.27 9.83; C5 11.12 9.39 11.20; C6 10.86 8.18 9.02; C7 10.39 7.91 7.72; C8 10.89 6.69 7.01; O9 9.56 8.63 7.08; H10 11.63 10.35 11.28; H11 10.33 9.39 11.94; H12 11.82 8.59 11.42; H13 11.57 7.47 9.43; H14 10.04 6.04 6.77; H15 11.34 6.98 6.06; H16 11.62 6.12 7.59"}, {"state": "SrF₂", "formula": "SrF₂", "bonded_neighbours_Å": {"Sr1": "F3 2.11, F2 2.11"}, "bader_charges_e": {"Sr1": 1.68, "F3": -0.84}}, {"state": "Sn(acac)₂", "formula": "SnC₁₀H₁₄O₄", "bonded_neighbours_Å": {"Sn1": "O8 2.15, O22 2.15, O2 2.26, O16 2.26"}, "bader_charges_e": {"Sn1": 1.45, "O22": -1.25}}, {"state": "SnF(acac)", "formula": "SnC₅H₇O₂F", "bonded_neighbours_Å": {"Sn1": "F2 1.96, O9 2.13, O3 2.13"}, "bader_charges_e": {"Sn1": 1.44, "F2": -0.76, "O9": -1.25}}]}, "run_times": ["r²SCAN+rVV10 relaxation in our DFT code, with the learned potential PET-MAD choosing the steps, 11 runs (78 to 94 atoms): 25 to 157 s each on 16 vCPUs (AMD EPYC, Intel Xeon).", "r²SCAN+rVV10 single point in our DFT code, with a search for lower electronic states, 11 runs (78 to 94 atoms): 33 to 303 s each on 16 vCPUs (AMD EPYC, Intel Xeon).", "search for low forms with the learned potential PET-MAD and D3(BJ), 5 runs (78 to 94 atoms): 1,191 to 2,594 s each on 16 vCPUs (AMD EPYC, Intel Xeon).", "search for low forms with the learned potential PET-MAD and D3(BJ) (81 atoms): 1,567 s on 32 vCPUs (AMD EPYC).", "rev-vdW-DF2 single point in our DFT code, with a search for lower electronic states, 4 runs (78 to 94 atoms): 29 to 73 s each on 16 vCPUs (AMD EPYC, Intel Xeon).", "RPBE single point in our DFT code, with a search for lower electronic states, 4 runs (78 to 94 atoms): 20 to 44 s each on 16 vCPUs (AMD EPYC, Intel Xeon).", "HSE06-D3(BJ) single point in our DFT code, with a search for lower electronic states, 3 runs (78 to 81 atoms): 13 to 14 s each on one H200.", "ωB97M-V single point in our DFT code, with a search for lower electronic states, 2 runs (78 to 81 atoms): 20 to 23 s each on one H200.", "HSE06-D3(BJ) single point in our DFT code, with a search for lower electronic states (94 atoms): 333 s on 16 vCPUs (Intel Xeon).", "ωB97M-V single point in our DFT code, with a search for lower electronic states (94 atoms): 1,032 s on 16 vCPUs (AMD EPYC).", "search for a molecule's low forms with the learned potential OrbMol-v2, 6 runs (2 to 29 atoms): 8 to 932 s each on 8 vCPUs (AMD EPYC).", "r²SCAN+rVV10 relaxation of a molecule in our DFT code, with the learned potential OrbMol-v2 choosing the steps, 6 runs (2 to 29 atoms): 12 to 823 s each on 16 vCPUs (AMD EPYC).", "r²SCAN+rVV10 single point of a molecule in our DFT code, with a search for lower electronic states, 4 runs (2 to 16 atoms): 29 to 53 s each on 8 vCPUs (AMD EPYC).", "rev-vdW-DF2 single point of a molecule in our DFT code, with a search for lower electronic states, 4 runs (2 to 16 atoms): 18 to 34 s each on 8 vCPUs (AMD EPYC).", "RPBE single point of a molecule in our DFT code, with a search for lower electronic states, 4 runs (2 to 16 atoms): 9 to 20 s each on 8 vCPUs (AMD EPYC).", "HSE06-D3(BJ) single point of a molecule in our DFT code, with a search for lower electronic states, 3 runs (15 to 29 atoms): 13 to 19 s each on one H200.", "ωB97M-V single point of a molecule in our DFT code, with a search for lower electronic states, 3 runs (15 to 29 atoms): 21 to 29 s each on one H200.", "HSE06-D3(BJ) single point of a molecule in our DFT code, with a search for lower electronic states, 2 runs (2 to 3 atoms): 19 to 25 s each on 8 vCPUs (AMD EPYC).", "ωB97M-V single point of a molecule in our DFT code, with a search for lower electronic states, 2 runs (2 to 3 atoms): 66 to 75 s each on 8 vCPUs (AMD EPYC).", "ωB97M-V single point in our DFT code, with a search for lower electronic states (78 atoms): 22 s on one H100.", "r²SCAN+rVV10 single point of a molecule in our DFT code, with a search for lower electronic states, 2 runs (16 to 29 atoms): 47 to 58 s each on 16 vCPUs (AMD EPYC, Intel Xeon 6975P-C).", "rev-vdW-DF2 single point of a molecule in our DFT code, with a search for lower electronic states, 2 runs (16 to 29 atoms): 32 to 41 s each on 16 vCPUs (AMD EPYC, Intel Xeon).", "RPBE single point of a molecule in our DFT code, with a search for lower electronic states, 2 runs (16 to 29 atoms): 17 to 41 s each on 16 vCPUs (AMD EPYC, Intel Xeon).", "HSE06-D3(BJ) single point of a molecule in our DFT code, with a search for lower electronic states (16 atoms): 38 s on 16 vCPUs (AMD EPYC).", "ωB97M-V single point of a molecule in our DFT code, with a search for lower electronic states (16 atoms): 179 s on 16 vCPUs (Intel Xeon).", "r²SCAN+rVV10 single point of the bulk crystal in our DFT code, with a search for lower electronic states (3 atoms): 4 s on 16 vCPUs (AMD EPYC).", "rev-vdW-DF2 single point of the bulk crystal in our DFT code, with a search for lower electronic states (3 atoms): 4 s on 16 vCPUs (AMD EPYC).", "RPBE single point of the bulk crystal in our DFT code, with a search for lower electronic states (3 atoms): 3 s on 16 vCPUs (AMD EPYC).", "HSE06-D3(BJ) single point of the bulk crystal in our DFT code, with a search for lower electronic states (3 atoms): 30 s on 16 vCPUs (AMD EPYC).", "ωB97M-V single point of the bulk crystal in our DFT code, with a search for lower electronic states (3 atoms): 18 s on one H200."]}